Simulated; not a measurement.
{"formula": "MgNiAs", "space_group": "P4/nmm", "property": "electric field gradients and quadrupole couplings", "method": {"name": "r²SCAN", "program": "our DFT code", "known_error": "In our tests on 74 crystals, 83 quadrupole couplings of various elements lay typically 10% from the measured ones, and within 25% four times in five, though small ones can be far off."}, "notes": ["The gradients are for atoms at rest. Vzz is the tensor's principal value of largest size. A coupling is the size of eQVzz/h, for the isotope's tabulated quadrupole moment Q (Stone, IAEA, INDC(NDS)-0833, 2021).", "The gradient at Ni is less sure than the known error says. In our repeats of gradients over 0.3 × 10²¹ V/m² that passed our other checks, our DFT code's and VASP's sizes differed by over a quarter at 17 of 48 sites of Ni and 12 of 44 of Ir, against 4% of all others."], "caution": "Some of these results are doubtful; see the notes after them.", "values": {"sites": {"Mg": {"Vzz_1e21_V_per_m2": -0.95, "asymmetry": 0.0, "isotope": "25Mg", "quadrupole_coupling_size_MHz": 4.57, "highest_NQR_line_MHz": 1.37}, "Ni": {"Vzz_1e21_V_per_m2": 2.01, "asymmetry": 0.0, "isotope": "61Ni", "quadrupole_coupling_size_MHz": 7.87, "highest_NQR_line_MHz": 3.94}, "As": {"Vzz_1e21_V_per_m2": -6.34, "asymmetry": 0.0, "Vzz_axis": "along c (towards a neighbouring Mg)", "isotope": "75As", "quadrupole_coupling_size_MHz": 47.7, "highest_NQR_line_MHz": 23.8}}}, "structure": {"origin_choice": 2, "cell": {"a": 3.931, "c": 5.979}, "sites": [["Mg", "2c", 0.25, 0.25, 0.3132], ["Ni", "2a", 0.75, 0.25, 0], ["As", "2c", 0.25, 0.25, 0.7631]], "relaxed_in": "r²SCAN", "starting_structure": "a calculated one from the Open Quantum Materials Database"}, "ground_state": {"method": "r²SCAN", "program": "our DFT code", "energy_above_hull_meV_per_atom": 10, "magnetic_order": "none"}, "notes_on_the_results": {"notes": ["By Löwdin's projections, As's p orbital along the axis of Vzz holds 1.55 electrons, and the two across it 1.46 each on average. These counts move charge from anions to cations, so they compare only between sites with like neighbours, and to about 0.03 electron. In our tests an imbalance of under 0.2 electron followed the gradient poorly.", "At Mg and Ni, a coarser mesh of k-points may change the gradient by up to a quarter, or by 0.04 × 10²¹ V/m² where it is small.", "The remaining notes are on the crystal's structure and ground state.", "Learned potentials relaxed some other structures of this formula and put them higher, and DFT didn't calculate them, so one may still be lower."]}, "run_times": {"this_property": ["Our DFT code, r²SCAN single point with electric field gradients (6 atoms, 4,356 k-points): 15 s on 16 vCPUs (AMD EPYC).", "Our DFT code, r²SCAN single point with electric field gradients (6 atoms, 2,016 k-points): 20 s on 4 vCPUs (AMD EPYC).", "Our DFT code, r²SCAN single point (6 atoms, 972 k-points): 13 s on 4 vCPUs (AMD EPYC).", "Together these used 6.2 vCPU-minutes."]}}